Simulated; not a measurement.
{"formula": "K2AgVS4", "space_group": "Fddd", "property": "infrared spectrum", "method": {"name": "r²SCAN+rVV10, from the harmonic vibrations at Γ and the Born charges, with the response to a field in r²SCAN", "program": "dft", "known_error": "In our tests of r²SCAN on 200 measured infrared and Raman lines of 41 crystals, half of the frequencies were within 1.6% and nine in ten within 7%, soft ones worst, but no intensity was compared with a measurement."}, "notes": ["By symmetry, the optical modes are 4Ag + 6B1g + 7B2g + 7B3g, seen in Raman spectra alone; 5B1u + 6B2u + 6B3u, seen in infrared spectra alone; and 4Au, seen in neither.", "Only a few kinds of bond are examined in naming a mode's motion, so it may also stretch others.", "The lines are at their harmonic, transverse frequencies, and a negative one is imaginary. Stability away from Γ wasn't calculated. Intensities are areas, averaged over directions and for a mole of the formula as it's written. A relative one has the largest as 100, and is null where symmetry forbids the line. Brackets give the direction of the field that is absorbed. Only the main shares of the kinetic energy are given.", "The remaining notes are on the crystal's structure and ground state.", "r²SCAN+rVV10 puts Cu's and Ag's filled d levels too high, so such a compound's gap is typically 0.6 to 1.1 eV too narrow, and can close."], "caution": "Some of these results are doubtful; see the notes after them.", "structure": {"origin_choice": 2, "cell": {"a": 5.765, "b": 12.811, "c": 21.943}, "sites": [["K", "16g", 0.125, 0.125, 0.443], ["Ag", "8a", 0.125, 0.125, 0.125], ["V", "8b", 0.125, 0.125, 0.625], ["S", "32h", 0.0787, 0.2733, 0.9332]], "relaxed_in": "r²SCAN+rVV10", "starting_structure": "a measured one from the Crystallography Open Database"}, "values": {"infrared_active_lines": 17, "strongest_line_cm-1": 452, "its_intensity_km_per_mol": 599, "total_intensity_km_per_mol": 1532, "highest_polar_longitudinal_frequency_cm-1": 483, "lines": [{"frequency_cm-1": -19, "symmetry": "B3g", "relative_intensity": null, "raman_active": true, "kinetic_energy": "K 60%, S 39%"}, {"frequency_cm-1": 34, "symmetry": "B2g", "relative_intensity": null, "raman_active": true, "kinetic_energy": "Ag 54%, S 28%"}, {"frequency_cm-1": 40, "symmetry": "B3g", "relative_intensity": null, "raman_active": true, "kinetic_energy": "Ag 38%, S 36%, V 15%"}, {"frequency_cm-1": 43, "symmetry": "B1g", "relative_intensity": null, "raman_active": true, "kinetic_energy": "Ag 86%"}, {"frequency_cm-1": 57, "symmetry": "B2g", "relative_intensity": null, "raman_active": true, "kinetic_energy": "K 51%, S 28%"}, {"frequency_cm-1": 57, "symmetry": "B1u (∥ c)", "relative_intensity": 0, "raman_active": false, "kinetic_energy": "Ag 59%, S 24%"}, {"frequency_cm-1": 64, "symmetry": "B2u (∥ b)", "relative_intensity": 0, "raman_active": false, "kinetic_energy": "Ag 45%, K 33%, S 20%"}, {"frequency_cm-1": 68, "symmetry": "B3u (∥ a)", "relative_intensity": 2, "raman_active": false, "kinetic_energy": "K 69%, S 26%"}, {"frequency_cm-1": 88, "symmetry": "B2u (∥ b)", "relative_intensity": 4, "raman_active": false, "kinetic_energy": "K 64%"}, {"frequency_cm-1": 90, "symmetry": "B3u (∥ a)", "relative_intensity": 5, "raman_active": false, "kinetic_energy": "S 73%, K 23%", "motion": "turns VS₄ groups"}, {"frequency_cm-1": 92, "symmetry": "B2g", "relative_intensity": null, "raman_active": true, "kinetic_energy": "K 52%, Ag 20%, S 18%"}, {"frequency_cm-1": 98, "symmetry": "B1g", "relative_intensity": null, "raman_active": true, "kinetic_energy": "S 54%, V 25%, K 18%", "motion": "shifts VS₄ groups"}, {"frequency_cm-1": 115, "symmetry": "B3g", "relative_intensity": null, "raman_active": true, "kinetic_energy": "S 59%, K 37%", "motion": "turns VS₄ groups"}, {"frequency_cm-1": 116, "symmetry": "Ag", "relative_intensity": null, "raman_active": true, "kinetic_energy": "K 92%"}, {"frequency_cm-1": 117, "symmetry": "B3u (∥ a)", "relative_intensity": 2, "raman_active": false, "kinetic_energy": "K 80%"}, {"frequency_cm-1": 119, "symmetry": "B1g", "relative_intensity": null, "raman_active": true, "kinetic_energy": "K 82%"}, {"frequency_cm-1": 126, "symmetry": "B3g", "relative_intensity": null, "raman_active": true, "kinetic_energy": "K 86%"}, {"frequency_cm-1": 127, "symmetry": "B2u (∥ b)", "relative_intensity": 18, "raman_active": false, "kinetic_energy": "K 77%, S 17%"}, {"frequency_cm-1": 127, "symmetry": "B1u (∥ c)", "relative_intensity": 18, "raman_active": false, "kinetic_energy": "K 65%, S 21%"}, {"frequency_cm-1": 132, "symmetry": "B2g", "relative_intensity": null, "raman_active": true, "kinetic_energy": "K 85%"}, {"frequency_cm-1": 132, "symmetry": "Au", "relative_intensity": null, "raman_active": false, "kinetic_energy": "K 97%"}, {"frequency_cm-1": 159, "symmetry": "B3u (∥ a)", "relative_intensity": 9, "raman_active": false, "kinetic_energy": "Ag 45%, S 33%, V 17%"}, {"frequency_cm-1": 165, "symmetry": "B3g", "relative_intensity": null, "raman_active": true, "kinetic_energy": "Ag 40%, S 35%, V 19%"}, {"frequency_cm-1": 181, "symmetry": "B1g", "relative_intensity": null, "raman_active": true, "kinetic_energy": "S 77%, V 17%"}, {"frequency_cm-1": 181, "symmetry": "B1u (∥ c)", "relative_intensity": 0, "raman_active": false, "kinetic_energy": "S 80%"}, {"frequency_cm-1": 187, "symmetry": "B2u (∥ b)", "relative_intensity": 0, "raman_active": false, "kinetic_energy": "S 79%"}, {"frequency_cm-1": 191, "symmetry": "Au", "relative_intensity": null, "raman_active": false, "kinetic_energy": "S 97%", "motion": "bends VS₄ groups"}, {"frequency_cm-1": 193, "symmetry": "B2g", "relative_intensity": null, "raman_active": true, "kinetic_energy": "S 77%", "motion": "turns VS₄ groups"}, {"frequency_cm-1": 194, "symmetry": "Ag", "relative_intensity": null, "raman_active": true, "kinetic_energy": "S 92%", "motion": "bends VS₄ groups"}, {"frequency_cm-1": 219, "symmetry": "B1u (∥ c)", "relative_intensity": 1, "raman_active": false, "kinetic_energy": "S 92%", "motion": "bends VS₄ groups"}, {"frequency_cm-1": 220, "symmetry": "B1g", "relative_intensity": null, "raman_active": true, "kinetic_energy": "S 92%", "motion": "bends VS₄ groups"}, {"frequency_cm-1": 224, "symmetry": "B2u (∥ b)", "relative_intensity": 1, "raman_active": false, "kinetic_energy": "S 90%", "motion": "stretches Ag–S"}, {"frequency_cm-1": 228, "symmetry": "B2g", "relative_intensity": null, "raman_active": true, "kinetic_energy": "S 90%", "motion": "bends VS₄ groups"}, {"frequency_cm-1": 268, "symmetry": "Ag", "relative_intensity": null, "raman_active": true, "kinetic_energy": "S 100%", "motion": "bends VS₄ groups"}, {"frequency_cm-1": 268, "symmetry": "Au", "relative_intensity": null, "raman_active": false, "kinetic_energy": "S 100%", "motion": "bends VS₄ groups"}, {"frequency_cm-1": 287, "symmetry": "B3u (∥ a)", "relative_intensity": 0, "raman_active": false, "kinetic_energy": "S 85%", "motion": "bends VS₄ groups"}, {"frequency_cm-1": 289, "symmetry": "B3g", "relative_intensity": null, "raman_active": true, "kinetic_energy": "S 84%", "motion": "bends VS₄ groups"}, {"frequency_cm-1": 405, "symmetry": "Au", "relative_intensity": null, "raman_active": false, "kinetic_energy": "S 100%", "motion": "stretches V–S symmetrically"}, {"frequency_cm-1": 408, "symmetry": "Ag", "relative_intensity": null, "raman_active": true, "kinetic_energy": "S 100%", "motion": "stretches V–S symmetrically"}, {"frequency_cm-1": 452, "symmetry": "B3u (∥ a)", "relative_intensity": 100, "raman_active": false, "kinetic_energy": "V 57%, S 42%", "motion": "stretches V–S antisymmetrically"}, {"frequency_cm-1": 456, "symmetry": "B3g", "relative_intensity": null, "raman_active": true, "kinetic_energy": "V 55%, S 45%", "motion": "stretches V–S antisymmetrically"}, {"frequency_cm-1": 462, "symmetry": "B2u (∥ b)", "relative_intensity": 54, "raman_active": false, "kinetic_energy": "V 54%, S 46%", "motion": "stretches V–S antisymmetrically"}, {"frequency_cm-1": 468, "symmetry": "B1u (∥ c)", "relative_intensity": 39, "raman_active": false, "kinetic_energy": "V 52%, S 48%", "motion": "stretches V–S antisymmetrically"}, {"frequency_cm-1": 472, "symmetry": "B2g", "relative_intensity": null, "raman_active": true, "kinetic_energy": "V 52%, S 48%", "motion": "stretches V–S antisymmetrically"}, {"frequency_cm-1": 484, "symmetry": "B1g", "relative_intensity": null, "raman_active": true, "kinetic_energy": "S 51%, V 49%", "motion": "stretches V–S antisymmetrically"}]}, "ground_state": {"method": "r²SCAN+rVV10", "program": "dft", "energy_above_hull_meV_per_atom": 0, "magnetic_order": "none"}, "notes_on_the_results": {"notes": ["The Born charges, as means over directions and each element's atoms, are 1.22 for K, 0.31 for Ag, 2.34 for V and −1.27 for S. A line's dipole needn't follow from the mean Born charges, since their principal values run from 1.66 to 3.26 for V and from −2.62 to −0.49 for S.", "The lowest vibration at Γ, at 19i cm⁻¹, is too near zero to tell whether the crystal would distort."]}, "run_times": {"this_property": ["r²SCAN+rVV10 finite-difference Γ-point phonons with their ground state (16 atoms, 48 k-points): 78 s on 16 vCPUs (AMD EPYC).", "r²SCAN DFPT permittivity and Born charges with their ground state (16 atoms, 48 k-points, further k-points of its own for the field's response): 17 s on 16 vCPUs (Intel Xeon).", "Together these used 25 vCPU-minutes."]}}